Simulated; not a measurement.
{"formula": "HfTiN2", "space_group": "P6_3/mmc", "property": "band gap", "method": {"name": "HSE06, without phonons or spin–orbit coupling, but for the values that name the coupling", "program": "dft", "known_error": "In our tests HSE06 closed several narrow gaps, of up to 0.3 eV, and an optical one of 0.75 eV. A zero can also be false where the real crystal has a lower symmetry."}, "notes": ["The calculation keeps the crystal's symmetry, so it could miss a gap that needs orbitals or charges to order, or atoms to pair."], "caution": "The crystal's structure or ground state is in some doubt; see the notes after the results.", "structure": {"cell": {"a": 3.094, "c": 10.312}, "sites": [["Hf", "2a", 0, 0, 0], ["Ti", "2c", "1/3", "2/3", 0.25], ["N", "4f", "1/3", "2/3", 0.6231]], "relaxed_in": "r²SCAN", "starting_structure": "a calculated one from the Alexandria database"}, "values": {"band_gap_eV": 0.0, "band_gap_with_spin_orbit_eV": 0.0}, "ground_state": {"method": "r²SCAN", "program": "dft", "energy_above_hull_meV_per_atom": 51, "band_gap_eV": 0.0, "band_gap_with_spin_orbit_eV": 0.0, "magnetic_order": "none"}, "notes_on_the_results": {"notes": ["The valence and conduction bands overlap, by at least 0.03 eV.", "When HSE06 is made self-consistent with spin–orbit coupling, any gap is still under 0.05 eV.", "The remaining notes are on the crystal's structure and ground state.", "Another structure of this formula, one from Alexandria in space group I4_1/amd, lies 12 meV per atom below the crystal.", "The ground state's bands, in r²SCAN, touch or overlap only slightly, and that functional can close a real gap."]}, "run_times": {"this_property": ["HSE06 single point with band energies (8 atoms, 243 k-points, bands at 7 k-points): 92 s on 16 vCPUs (AMD EPYC).", "HSE06 single point (8 atoms, 243 k-points): 21 s on 16 vCPUs (AMD EPYC).", "HSE06+SOC single point with band energies (8 atoms, 243 k-points, bands at 1 k-point): 3.1 min on 16 vCPUs (AMD EPYC).", "Together these used 80 vCPU-minutes."]}}